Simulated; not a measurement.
{"formula": "Mg2Ir3Sn", "space_group": "P-3m1", "property": "optical response and colour of a metal", "method": {"name": "r²SCAN", "program": "dft", "known_error": "In our tests on 21 metals, its reflectance near 633 nm missed the measured one by 4 percentage points in the median, but by 19 to 28 in copper, TiN and AuAl₂, and in an earlier test by 38 in VN."}, "notes": ["The spectrum is that of independent particles, without local fields or spin–orbit coupling. The free electrons' damping isn't calculated, but taken as 0.1 eV. The transitions between bands are smeared by 0.1 eV, and their lifetimes, which would smooth peaks and dips, are left out.", "A reflectance is a flat surface's at normal incidence, and the colour is that of its mirror reflection in daylight. They and ε are means over polarisations. The film is free-standing and has that mean ε, and the sunlight is AM1.5G. The sphere is far smaller than the wavelength, and a value for a range is a mean over photon energy.", "The lowest plasmon is taken as the first energy at which ε₁ rises through zero with an ε₂ under 2, or under 5 if that zero is sharp. The strongest peak of energy loss can lie far higher. Over 8 eV ε₁ often grazes zero, so the plasmon can be many eV wide, and another zero could have counted. Its energy hasn't been tested against measurement."], "caution": "The crystal's structure or ground state is in some doubt; see the notes after the results.", "structure": {"cell": {"a": 4.43, "c": 5.412}, "sites": [["Mg", "2d", "1/3", "2/3", 0.1554], ["Ir", "1a", 0, 0, 0], ["Ir", "2d", "1/3", "2/3", 0.6634], ["Sn", "1b", 0, 0, 0.5]], "relaxed_in": "r²SCAN", "starting_structure": "a guess, made by putting other elements into another crystal's structure, and relaxing or resizing it with learned potentials"}, "values": {"unscreened_plasma_energy_of_free_electrons_eV": 5.79, "least_unscreened_plasma_energy_over_polarisations_eV": 5.51, "polarisation_of_plasmon_and_onset": "none, as they are those of the mean ε", "lowest_plasmon_eV": 18.51, "interband_onset_eV": null, "reflectance_percent": {"450 nm": 49, "550 nm": 51, "633 nm": 52, "650 nm": 52}, "permittivity_at_633_nm": {"ε1": -0.17, "ε2": 18}, "interband_ε2": {"0.5 eV": 40, "0.75 eV": 16, "1 eV": 11, "1.25 eV": 14, "1.5 eV": 17, "2 eV": 17, "3 eV": 11, "5 eV": 6.8}, "plasmonic_quality_−ε1/ε2_at_633_nm": 0.01, "colour_CIELAB": {"L*": 77, "a*": 1, "b*": 2, "C*": 2}, "sunlight_absorbed_by_an_opaque_piece_percent": 42, "daylight_through_a_10_nm_film_percent": 27, "width_of_hyperbolic_range_eV": 0.0, "absorption_of_a_small_sphere_in_water_um2_per_um3": {"400 to 700 nm": 18, "700 to 1350 nm": 7.5}, "mean_interband_ε2_from_800_to_2500_nm": 17}, "ground_state": {"method": "r²SCAN", "program": "dft", "energy_above_hull_meV_per_atom": 0, "magnetic_order": "none"}, "notes_on_the_results": {"notes": ["The free electrons' plasma energy is 5.79 eV (5.9 across c and 5.5 along c). The mean ε₁ first rises through zero at 1.43 eV, but with an ε₂ of 17 that is too damped to count as a plasmon. The lowest zero that is sharp, or has little loss, is the plasmon at 18.51 eV.", "Up to 8 eV, the mean ε₂ of the transitions between bands has a local peak of 18 at 1.7 eV. It is already over 1 at 0.3 eV, the lowest energy that is looked at, so no onset is given. A clear window, in which it stays under 1 just above the plasmon, is looked for only where the plasmon lies under 5 eV.", "At 633 nm, by axis, ε is 0.32 + 18i across c and −1.2 + 18i along c.", "The absorption of a small sphere of it in water has no strong, clear peak between 0.5 and 5 eV, but rises to 47 μm² per μm³ by 5 eV. The sphere's plasmon needs ε₁ near −3.5 and a small ε₂.", "From 1.41 eV to 2.16 eV, ε₁ is negative for one polarisation and positive for another, and that is the widest of several such stretches. But to count as hyperbolic it has to be larger in size than ε₂ in both, and no such range is 0.05 eV wide. Within that stretch it comes nearest at 1.45 eV, where ε is 1.0 + 17i across c and −1.0 + 19i along c.", "The remaining notes are on the crystal's structure and ground state.", "Learned potentials relaxed some other structures of this formula and put them higher, and DFT didn't calculate them, so one may still be lower."]}, "run_times": {"this_property": ["r²SCAN single point with independent-particle optics (6 atoms, 800 k-points, 87 bands, k·p interpolation between the k-points): 56 s on 4 vCPUs (AMD EPYC)."]}}